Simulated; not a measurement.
{"material": "amorphous Al₆₄Y₁₈Si₁₁Ti₇ oxide", "family": "amorphous high-κ oxides", "design": {"base": "Al", "second": "Si", "second_percent": 11, "third": "Ti", "third_percent": 7, "fourth": "Y", "fourth_percent": 18, "nitrogen": 0}, "nominal_atomic_percent": {"Al": 24.71, "O": 61.39, "Si": 4.25, "Ti": 2.7, "Y": 6.95}, "method": "One cell of this glass, which learned potentials quenched from the melt and DFT then relaxed. One cell's values scatter about the glass's. Springs kept the hot anions from pairing. So fast a quench leaves more disorder than a real glass has, and the composition may really crystallise or unmix. VASP then calculated the cells in r²SCAN+rVV10 at one k-point, without spin. A cell counts as relaxed if no force is over 0.15 eV/Å. A learned potential proposes how the ions follow a strain or a field, and directions in which it slides are pinned. That can leave one cell's modulus a fifth too high. The moduli are Voigt's averages, an upper bound. Neighbours are counted within 1.32 times the cation's usual distance to its three nearest anions, and their means are over the cations. The mean bond length averages each kind of bond's median. The formation energy is from the elements' crystals and molecules, whose runs had their own cutoff and k-meshes, with no correction. The electrons' responses are plain r²SCAN's. The spectrum is of independent electrons on a finer mesh, with the empty bands raised by HSE06's shift. Tauc's line is fitted where α is 30,000 to 100,000 per cm, and no gap is given where it ends well below the cells' lowest transitions. The index is at 633 nm, from ε∞ in a finite field, with that spectrum's dispersion.", "check_against_measurements": {"summary": "Against measurements on dense films and bulk glasses of oxides and oxynitrides, this method's mean error, and its root-mean-square error in a change, were: density 1% low and 5% (45 cases); Young's modulus 18% low and 21% (29 cases); index 1% high and 3% (34 cases); dielectric constant κ 3% low and 37% (76 cases); Tauc gap 13% low and 23% (31 cases, and 1 with no value). Over amorphous materials of all sorts, they were 1% high and 2% for 50 bond lengths, and 1% high and 13% for 53 coordination numbers. No formation energy or thermal conductivity was compared.", "properties": {"density": {"bar": "met", "least_change_taken_as_resolved": "12%"}, "Young's modulus": {"bar": "missed, with an error in a change of 21% (23% among films), against a bar of 11% and 64% for predicting no change", "least_change_taken_as_resolved": "26%"}, "refractive index": {"bar": "missed, with an error in a change of 4.1% among films, against a bar of 3.5% and 19% for predicting no change", "least_change_taken_as_resolved": "7%"}, "dielectric constant κ": {"bar": "missed, with an error in a change of 37% (45% among films), against a bar of 15% and 90% for predicting no change", "least_change_taken_as_resolved": "57%"}, "Tauc gap": {"bar": "missed, with an error in a change of 23%, against a bar of 9% and 39% for predicting no change", "least_change_taken_as_resolved": "26%"}, "mean bond length": {"bar": "missed, with an error in a change of 2.7% among films, against a bar of 2% and 22% for predicting no change", "least_change_taken_as_resolved": "4%"}, "mean coordination number": {"bar": "missed, with an error in a change of 13% (15% among films), against a bar of 10% and 69% for predicting no change", "least_change_taken_as_resolved": "17%"}}}, "atoms_in_the_cell": {"Al": 25, "O": 62, "Si": 4, "Ti": 3, "Y": 7}, "density_g_per_cm3": 3.591, "youngs_modulus_gpa": 120.623, "mean_coordination": 4.897, "mean_bond_length_angstrom": 1.918, "formation_energy_ev_per_atom": -3.332, "static_dielectric_constant": 11.547, "refractive_index": 1.775, "tauc_gap_ev": 4.483, "bulk_modulus_gpa": 109.534, "shear_modulus_gpa": 45.813, "electronic_dielectric_constant": 3.083, "hse06_gap_between_levels_at_gamma_ev": 4.443, "failures": [], "structure_from_the_learned_potential": {"cubic_cell_side_angstrom": 10.561, "positions_angstrom": {"Al": [[7.956, 5.134, 7.997], [0.077, 8.605, 3.197], [5.845, 7.248, 7.185], [4.643, 1.888, 8.72], [3.912, 5.69, 2.781], [2.399, 7.893, 1.004], [8.653, 0.561, 9.866], [8.842, 7.502, 5.765], [1.029, 8.536, 6.188], [2.358, 0.192, 8.04], [3.989, 10.001, 0.092], [7.064, 3.262, 5.545], [5.11, 10.334, 6.919], [6.248, 10.266, 1.403], [3.886, 3.232, 5.825], [6.647, 5.505, 1.419], [3.325, 8.054, 8.291], [8.11, 3.47, 0.023], [5.241, 7.643, 0.669], [7.694, 7.949, 2.804], [2.674, 0.265, 5.068], [3.329, 6.263, 5.848], [7.713, 1.715, 7.625], [3.089, 8.403, 3.57], [6.451, 5.691, 4.52]], "O": [[3.465, 0.412, 6.699], [10.213, 0.79, 0.022], [0.797, 4.423, 1.486], [9.859, 8.646, 7.021], [7.691, 7.1, 4.373], [8.86, 10.459, 4.281], [0.018, 4.879, 4.056], [1.322, 1.544, 8.373], [2.968, 10.349, 3.299], [4.078, 3.109, 7.58], [8.495, 4.981, 9.715], [2.305, 9.827, 0.803], [0.842, 0.194, 5.55], [3.098, 2.012, 4.766], [4.775, 2.881, 10.119], [3.549, 3.982, 2.711], [8.193, 10.385, 8.328], [5.638, 9.237, 0.062], [6.962, 7.302, 1.323], [6.391, 5.917, 8.187], [1.631, 6.844, 6.378], [10.333, 7.997, 4.804], [5.359, 6.482, 5.673], [2.904, 6.131, 1.395], [5.957, 1.082, 7.814], [4.115, 8.158, 2.015], [3.786, 6.481, 7.661], [7.809, 4.356, 4.368], [5.265, 5.915, 0.288], [9.299, 2.996, 1.272], [7.718, 0.261, 0.715], [2.287, 4.504, 9.947], [7.604, 1.587, 5.666], [4.718, 0.583, 1.278], [7.455, 8.196, 6.904], [1.825, 1.763, 1.798], [3.494, 8.095, 10.06], [8.671, 8.084, 9.369], [7.55, 3.554, 7.225], [1.599, 8.03, 2.611], [4.898, 8.737, 7.655], [2.568, 8.961, 5.21], [0.663, 2.813, 5.922], [1.922, 9.067, 7.859], [3.364, 6.698, 4.102], [0.086, 3.792, 8.268], [9.539, 1.539, 7.159], [6.744, 3.786, 1.055], [8.068, 2.171, 9.376], [6.77, 9.441, 2.897], [5.618, 10.229, 5.277], [5.69, 5.615, 2.936], [8.987, 5.962, 6.74], [2.745, 4.58, 5.596], [5.458, 3.756, 5.173], [9.918, 2.326, 3.752], [8.484, 5.481, 2.007], [0.45, 10.309, 2.707], [0.97, 6.835, 0.174], [9.298, 8.241, 2.156], [6.691, 1.483, 2.988], [3.652, 0.443, 9.229]], "Si": [[1.712, 5.403, 0.588], [8.563, 8.838, 7.986], [0.315, 2.433, 7.463], [1.913, 0.173, 2.115]], "Ti": [[6.957, 0.284, 4.278], [9.249, 4.213, 3.068], [9.877, 1.164, 5.245]], "Y": [[9.235, 0.913, 2.113], [4.427, 4.843, 9.11], [0.446, 5.09, 6.299], [5.022, 2.652, 1.772], [0.781, 2.688, 10.519], [1.707, 3.32, 3.632], [9.293, 6.835, 0.345]]}}, "structure_relaxed_by_dft": {"cubic_cell_side_angstrom": 10.558, "positions_angstrom": {"Al": [[7.942, 5.13, 7.991], [0.102, 8.615, 3.208], [5.833, 7.222, 7.187], [4.644, 1.897, 8.725], [3.939, 5.699, 2.791], [2.412, 7.899, 1.002], [8.662, 0.557, 9.851], [8.862, 7.528, 5.772], [1.026, 8.541, 6.199], [2.357, 0.206, 8.027], [3.995, 10.008, 0.083], [6.989, 3.236, 5.539], [5.11, 10.335, 6.898], [6.248, 10.299, 1.398], [3.788, 3.134, 5.846], [6.66, 5.514, 1.418], [3.326, 8.049, 8.277], [8.109, 3.466, 0.027], [5.254, 7.651, 0.664], [7.729, 8.004, 2.762], [2.612, 0.246, 5.067], [3.319, 6.225, 5.849], [7.697, 1.72, 7.626], [3.108, 8.405, 3.571], [6.569, 5.817, 4.467]], "O": [[3.461, 0.415, 6.674], [10.221, 0.789, 0.014], [0.797, 4.44, 1.46], [9.848, 8.64, 7.027], [7.75, 7.181, 4.339], [8.862, 10.435, 4.278], [10.519, 4.871, 4.052], [1.323, 1.557, 8.359], [2.991, 10.344, 3.301], [3.989, 3.096, 7.612], [8.483, 4.977, 9.715], [2.317, 9.827, 0.803], [0.797, 0.165, 5.597], [2.922, 1.987, 4.767], [4.839, 2.895, 10.115], [3.547, 3.997, 2.712], [8.173, 10.381, 8.322], [5.641, 9.251, 0.068], [6.982, 7.314, 1.314], [6.393, 5.926, 8.223], [1.64, 6.841, 6.405], [10.354, 7.992, 4.81], [5.444, 6.379, 5.68], [2.911, 6.136, 1.412], [5.945, 1.093, 7.795], [4.128, 8.157, 2.015], [3.83, 6.488, 7.623], [7.737, 4.379, 4.4], [5.268, 5.914, 0.307], [9.304, 2.994, 1.27], [7.732, 0.242, 0.699], [2.312, 4.514, 9.935], [7.647, 1.583, 5.656], [4.712, 0.605, 1.272], [7.449, 8.179, 6.908], [1.829, 1.773, 1.786], [3.508, 8.095, 10.048], [8.682, 8.082, 9.381], [7.506, 3.556, 7.215], [1.617, 8.031, 2.615], [4.895, 8.735, 7.629], [2.542, 8.956, 5.199], [0.587, 2.831, 5.923], [1.928, 9.073, 7.857], [3.41, 6.711, 4.126], [0.067, 3.8, 8.291], [9.519, 1.535, 7.189], [6.769, 3.788, 1.093], [8.058, 2.168, 9.379], [6.772, 9.458, 2.878], [5.644, 10.211, 5.267], [5.716, 5.631, 2.947], [8.968, 5.959, 6.726], [2.719, 4.554, 5.588], [5.352, 3.398, 5.141], [9.863, 2.326, 3.76], [8.479, 5.488, 2.021], [0.478, 10.321, 2.733], [0.997, 6.851, 0.158], [9.338, 8.268, 2.133], [6.745, 1.471, 2.941], [3.652, 0.454, 9.22]], "Si": [[1.734, 5.415, 0.578], [8.547, 8.83, 7.995], [0.29, 2.443, 7.474], [1.938, 0.184, 2.117]], "Ti": [[6.973, 0.292, 4.27], [9.196, 4.19, 3.082], [9.838, 1.171, 5.265]], "Y": [[9.245, 0.904, 2.107], [4.44, 4.837, 9.113], [0.433, 5.095, 6.299], [5.036, 2.668, 1.801], [0.785, 2.694, 10.506], [1.683, 3.351, 3.591], [9.319, 6.822, 0.344]]}}, "run_times": ["melt and quench on the learned potential PET-MAD-S 1.6 (with VASP's single points, to correct its pressure), 6 runs (101 atoms): 3,012 to 7,592 s each on 4 vCPUs (AMD EPYC, Intel Xeon).", "r²SCAN+rVV10 relaxation in VASP, 6 runs (101 atoms): 263 to 1,349 s each on 16 vCPUs (AMD EPYC, Intel Xeon).", "r²SCAN response to a field in VASP, 4 runs (101 atoms): 746 to 1,337 s each on 16 vCPUs (AMD EPYC, Intel Xeon).", "r²SCAN+rVV10 force constants in VASP, 4 runs (101 atoms): 400 to 896 s each on 16 vCPUs (AMD EPYC, Intel Xeon).", "r²SCAN+rVV10 elastic constants in VASP, 6 runs (101 atoms): 685 to 1,160 s each on 16 vCPUs (AMD EPYC).", "HSE06 levels in VASP, 4 runs (101 atoms): 110 to 180 s each on 16 vCPUs (AMD EPYC, Intel Xeon).", "r²SCAN optical spectrum in VASP, 4 runs (101 atoms): 533 to 979 s each on 16 vCPUs (AMD EPYC)."]}